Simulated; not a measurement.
{"formula": "Ni2FeAl", "space_group": "Fm-3m", "property": "optical response and colour of a metal", "method": {"name": "r²SCAN", "program": "dft", "known_error": "In our tests on 21 metals, its reflectance near 633 nm missed the measured one by 4 percentage points in the median, but by 19 to 28 in copper, TiN and AuAl₂, and in an earlier test by 38 in VN."}, "notes": ["The spectrum is that of independent particles, without local fields or spin–orbit coupling. The free electrons' damping isn't calculated, but taken as 0.1 eV. The transitions between bands are smeared by 0.1 eV, and their lifetimes, which would smooth peaks and dips, are left out.", "A reflectance is a flat surface's at normal incidence, and the colour is that of its mirror reflection in daylight. They and ε are means over polarisations. The film is free-standing and has that mean ε, and the sunlight is AM1.5G. The sphere is far smaller than the wavelength, and a value for a range is a mean over photon energy.", "These are the figures of the magnetic order that is given, and can change much with that order. The plasma energy and colour can be far off if the moments are false.", "The lowest plasmon is taken as the first energy at which ε₁ rises through zero with an ε₂ under 2, or under 5 if that zero is sharp. The strongest peak of energy loss can lie far higher. Over 8 eV ε₁ often grazes zero, so the plasmon can be many eV wide, and another zero could have counted. Its energy hasn't been tested against measurement.", "The remaining notes are on the crystal's structure and ground state.", "r²SCAN puts the magnetic metals Cr, Fe and Co too low in energy beside many of their compounds, so one that has been made can seem unstable, most of all where that element is among its competing phases.", "r²SCAN can give a metal moments that are too large, or that the real one lacks, and can choose the wrong order."], "structure": {"cell": {"a": 5.704}, "sites": [["Ni", "8c", 0.25, 0.25, 0.25], ["Fe", "4a", 0, 0, 0], ["Al", "4b", 0.5, 0.5, 0.5]], "relaxed_in": "r²SCAN", "starting_structure": "a calculated one from the Open Quantum Materials Database"}, "values": {"unscreened_plasma_energy_of_free_electrons_eV": 6.54, "lowest_plasmon_eV": 16.46, "interband_onset_eV": null, "reflectance_percent": {"450 nm": 60, "550 nm": 52, "633 nm": 50, "650 nm": 49}, "permittivity_at_633_nm": {"ε1": 4.2, "ε2": 20}, "interband_ε2": {"0.5 eV": 20, "0.75 eV": 11, "1 eV": 7.4, "1.25 eV": 5.6, "1.5 eV": 8.2, "2 eV": 19, "3 eV": 12, "5 eV": 6.2}, "colour_CIELAB": {"L*": 77, "a*": -1, "b*": -7, "C*": 7}, "sunlight_absorbed_by_an_opaque_piece_percent": 39, "daylight_through_a_10_nm_film_percent": 22, "absorption_of_a_small_sphere_in_water_um2_per_um3": {"400 to 700 nm": 14, "700 to 1350 nm": 9.1}, "mean_interband_ε2_from_800_to_2500_nm": 9.1}, "ground_state": {"method": "r²SCAN", "program": "dft", "energy_above_hull_meV_per_atom": 48, "magnetic_order": "ferromagnetic"}, "notes_on_the_results": {"notes": ["The mean ε₁ first rises through zero at 1.56 eV, but with an ε₂ of 9.5 that is too damped to count as a plasmon. The lowest zero that is sharp, or has little loss, is the plasmon at 16.46 eV.", "Up to 8 eV, the mean ε₂ of the transitions between bands has a local peak of 22 at 2.4 eV. It is already over 1 at 0.3 eV, the lowest energy that is looked at, so no onset is given. A clear window, in which it stays under 1 just above the plasmon, is looked for only where the plasmon lies under 5 eV.", "Between 0.5 and 5 eV, a small sphere of it in water absorbs with its most prominent peak at 1.46 eV, where its cross-section for each volume is 17 μm² per μm³ and ε is −3.2 + 9.4i. By 5 eV that cross-section has risen further, to 61. The sphere's plasmon needs ε₁ near −3.5 and a small ε₂."]}, "run_times": {"this_property": ["r²SCAN single point with independent-particle optics (4 atoms, 6,912 k-points, 62 bands, k·p interpolation between the k-points, spin-polarised): 2.7 min on 4 vCPUs (Intel Xeon)."]}}